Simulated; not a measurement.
{"formula": "Ba4FeIr2O10", "space_group": "Cmc2_1", "property": "electric field gradients and quadrupole couplings", "method": {"name": "r²SCAN+U (U = 2.5 eV on Fe)", "program": "dft", "known_error": "These runs use the DFT code's usual PAW data, as the ground state did."}, "notes": ["The gradients are for atoms at rest. Vzz is the tensor's principal value of largest size. A coupling is the size of eQVzz/h, for the isotope's tabulated quadrupole moment Q (Stone, IAEA, INDC(NDS)-0833, 2021). A site's number counts its element's sites in the structure's order.", "Spin–orbit coupling is left out, which can move the gradients at and beside Ir. In our tests it moved some heavy elements' by next to nothing, and Bi's in Bi₂Se₃ by over half.", "The gradients are those of the magnetic state, whose order, uneven filling of the orbitals or slight distortion can give a site a gradient or an asymmetry that the structure's symmetry forbids. Where it makes a site's atoms differ, the largest is given. An NQR line leaves out the hyperfine field of that order, which would split it.", "The gradient at Ir depends on how its open d shell is filled, which spin–orbit coupling, left out here, can change. In our tests on four salts of Fe with nearly degenerate d orbitals, the splittings were mostly 1.6 to 3 times too large.", "The remaining notes are on the crystal's structure and ground state.", "r²SCAN+U can choose the wrong magnetic order, or give one to a crystal that really has none."], "caution": "Some of these results are doubtful; see the notes after them.", "values": {"sites": {"Ba1": {"Vzz_1e21_V_per_m2": 7.19, "asymmetry": 0.62, "isotope": "137Ba", "quadrupole_coupling_size_MHz": 41.0, "highest_NQR_line_MHz": 21.8}, "Ba2": {"Vzz_1e21_V_per_m2": -5.99, "asymmetry": 0.85, "isotope": "137Ba", "quadrupole_coupling_size_MHz": 34.2, "highest_NQR_line_MHz": 19.0}, "Ba3": {"Vzz_1e21_V_per_m2": -9.94, "asymmetry": 0.91, "isotope": "137Ba", "quadrupole_coupling_size_MHz": 56.7, "highest_NQR_line_MHz": 32.0}, "Ba4": {"Vzz_1e21_V_per_m2": 2.16, "asymmetry": 0.7, "isotope": "137Ba", "quadrupole_coupling_size_MHz": 12.3, "highest_NQR_line_MHz": 6.66}, "Fe": {"Vzz_1e21_V_per_m2": -4.3, "asymmetry": 0.02}, "Ir1": {"Vzz_1e21_V_per_m2": 30.8, "asymmetry": 0.81, "Vzz_axis": "at 67° to its shortest bond (to O)", "isotope": "191Ir", "quadrupole_coupling_size_MHz": 607, "highest_NQR_line_MHz": 335}, "Ir2": {"Vzz_1e21_V_per_m2": 30.0, "asymmetry": 0.48, "Vzz_axis": "at 55° to its shortest bond (to O)", "isotope": "191Ir", "quadrupole_coupling_size_MHz": 592, "highest_NQR_line_MHz": 307}, "O1": {"Vzz_1e21_V_per_m2": 9.77, "asymmetry": 0.63, "isotope": "17O", "quadrupole_coupling_size_MHz": 6.05, "highest_NQR_line_MHz": 1.7}, "O2": {"Vzz_1e21_V_per_m2": 9.6, "asymmetry": 0.5, "isotope": "17O", "quadrupole_coupling_size_MHz": 5.94, "highest_NQR_line_MHz": 1.71}, "O3": {"Vzz_1e21_V_per_m2": -9.85, "asymmetry": 0.19, "isotope": "17O", "quadrupole_coupling_size_MHz": 6.1, "highest_NQR_line_MHz": 1.82}, "O4": {"Vzz_1e21_V_per_m2": 1.53, "asymmetry": 0.5, "isotope": "17O", "quadrupole_coupling_size_MHz": 0.945, "highest_NQR_line_MHz": 0.272}, "O5": {"Vzz_1e21_V_per_m2": 8.9, "asymmetry": 0.77, "isotope": "17O", "quadrupole_coupling_size_MHz": 5.51, "highest_NQR_line_MHz": 1.51}, "O6": {"Vzz_1e21_V_per_m2": -8.59, "asymmetry": 0.08, "isotope": "17O", "quadrupole_coupling_size_MHz": 5.32, "highest_NQR_line_MHz": 1.59}, "O7": {"Vzz_1e21_V_per_m2": 10.1, "asymmetry": 0.24, "isotope": "17O", "quadrupole_coupling_size_MHz": 6.24, "highest_NQR_line_MHz": 1.85}}}, "structure": {"cell": {"a": 5.795, "b": 13.365, "c": 13.094}, "sites": [["Ba", "4a", 0, 0.0067, 0], ["Ba", "4a", 0, 0.2133, 0.2405], ["Ba", "4a", 0, 0.2833, 0.522], ["Ba", "4a", 0, 0.4878, 0.7678], ["Fe", "4a", 0, 0.3892, 0.0393], ["Ir", "4a", 0, 0.1292, 0.7371], ["Ir", "4a", 0, 0.2465, 0.8853], ["O", "4a", 0, 0.0157, 0.2292], ["O", "4a", 0, 0.2091, 0.0309], ["O", "4a", 0, 0.2852, 0.734], ["O", "4a", 0, 0.4731, 0.5476], ["O", "8b", 0.2228, 0.3547, 0.9174], ["O", "8b", 0.2318, 0.1356, 0.8522], ["O", "8b", 0.243, 0.1342, 0.6341]], "relaxed_in": "r²SCAN+U (U = 2.5 eV on Fe)", "starting_structure": "a guess, made by putting other elements into another crystal's structure, and relaxing or resizing it with learned potentials"}, "ground_state": {"method": "r²SCAN+U", "program": "dft", "energy_above_hull_meV_per_atom": 0, "magnetic_order": "ferromagnetic", "kind_of_order_is_decided_in_this_method": false}, "notes_on_the_results": {"notes": ["By Löwdin's projections in the DFT code, Ir1's d orbitals hold 6.90 electrons, and dxy + dx²−y² − (dxz + dyz)/2 − dz² is +0.39, with z along the axis of Vzz; Ir2's d orbitals hold 7.02 electrons, and dxy + dx²−y² − (dxz + dyz)/2 − dz² is +0.46, with z along the axis of Vzz. These counts move charge from anions to cations, so they compare only between sites with like neighbours, and to about 0.03 electron. A positive imbalance makes Vzz more positive, but uneven p orbitals, which aren't counted, often outweigh it.", "The gradient at Ir1 and Ir2 is less sure than the known error says.", "At Ba1, Ba2, Ba3, Ba4, Fe, O1, O2, O3, O4, O5, O6 and O7, a coarser mesh of k-points may change the gradient by up to a quarter, or by 0.04 × 10²¹ V/m² where it is small.", "Where the asymmetry is near 1, Vzz's sign and axis say little.", "The remaining notes are on the crystal's structure and ground state.", "The magnetic order is undecided, since the lowest states are too close to rank with confidence.", "The electrons with a U may settle in several states, and this is the lowest that a search found in this cell.", "The crystal comes out as a metal with its U, which suits insulators: a U favours moments, and an order of charges or orbitals that would open a gap can be missed.", "We don't give the band gap with spin–orbit coupling, which is in doubt."]}, "run_times": {"this_property": ["r²SCAN+U single point with electric field gradients (34 atoms, 192 k-points, spin-polarised): 2.6 min on 16 vCPUs (Intel Xeon).", "r²SCAN+U single point with electric field gradients on a coarser k-mesh as a check (34 atoms, 108 k-points, spin-polarised): 2.1 min on 16 vCPUs (Intel Xeon).", "r²SCAN+U single point (34 atoms, 192 k-points, spin-polarised): 3.8 min on 16 vCPUs (AMD EPYC).", "Together these used 2.2 vCPU-hours."]}}